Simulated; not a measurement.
{"material": "amorphous Sn₀.₉Si₀.₁O₂ on 4H-SiC", "family": "amorphous insulators on GaN and silicon carbide", "design": {"channel": "4H-SiC", "host": "Sn", "guest": "Si", "share": 0.1, "nitrogen": 0}, "what": "one periodic stack of amorphous Sn₀.₉Si₀.₁O₂ and 4H-SiC(0001), with two interfaces", "formula": "Sn31C120H24O80Si123", "method": "Quenched from the melt with the learned potential PET-MAD, and partly relaxed in r²SCAN with the channel's inner planes held. The barriers use this stack's line-up, HSE06 edges for the channel, and dielectric-dependent PBE0 edges for the vibrating glass. The channel is two mirrored halves, whose backs are capped with hydrogen and face each other across a gap.", "check_against_measurements": {"summary": "Barriers for holes were compared with 18 photoemission values from three groups, mostly of simple oxides on GaN. A change of insulator within one group's values was 0.63 eV off, against 1.03 eV for predicting no change, but among the metal oxides alone it was hardly better than predicting no change. Barriers for electrons failed the same check (1.6 eV off, no better than no change), and oxynitrides, the interface's own dipole and the other properties are unchecked.", "properties": {"barrier for holes": {"bar": "missed, with an error in a change of 0.63 eV, where 0.5 was allowed and predicting no change gives 1.03", "least_change_taken_as_resolved": "0.65 eV"}}, "failed": {"barrier for electrons": "an error in a change of 1.63 eV, against a bar of 0.50 and 1.60 for predicting no change"}}, "known_limit": "Against 12 measured cases on GaN and SiC, ten of this method's conduction edges were within about 0.8 eV, as often high as low. MgO's was about 3 eV too low, and that of an oxide of Al and Ti 1.5 eV too high. So a change in the barrier for electrons between insulators was no better than predicting none.", "caveats": ["By our own rule, a cell is partly crystallised if its cations' strongest Bragg peak is over half a perfect crystal's. Glassy ones have 0.15 to 0.4 of it, and some lie between.", "The hybrid's gaps of these glasses can miss those of real films by about 2 eV either way. Silica's is 9.9 eV against a measured 8.9 (Afanas'ev and Stesmans, 2000), and MgO's barriers on GaN are 2.3 eV for holes and 0.1 for electrons, against a measured 1.2 and 2.8 (Supardan and colleagues, 2019)."], "quench_ps": 13.8, "partly_crystallised": false, "strongest_bragg_peak_of_the_cations": 0.336, "barriers_ev": {"electrons": -2.344, "holes": 2.68}, "r2scan_gap_at_one_k_point_ev": 0.13, "largest_force_left_ev_angstrom": 0.083, "structure_from_learned_potential": {"lattice_angstrom": [[9.228, 5.328, 0.0], [-9.228, 5.328, 0.0], [0.0, 0.0, 45.56]], "sites_fractional": [["Si", 0.0019, 0.5065, 0.6002], ["Si", 0.1694, 0.8387, 0.6015], ["Si", 0.0015, 0.0031, 0.6014], ["Si", 0.171, 0.3406, 0.601], ["Si", 0.3387, 0.6697, 0.6021], ["Si", 0.339, 0.1702, 0.6036], ["Si", 0.502, 0.5031, 0.6019], ["Si", 0.6686, 0.8401, 0.6022], ["Si", 0.4998, 0.001, 0.6023], ["Si", 0.6708, 0.3437, 0.6031], ["Si", 0.8385, 0.6721, 0.6027], ["Si", 0.8363, 0.1715, 0.5999], ["C", 0.1718, 0.6714, 0.588], ["C", 0.336, 0.0043, 0.5877], ["C", 0.1701, 0.1707, 0.589], ["C", 0.3366, 0.504, 0.5871], ["C", 0.5022, 0.836, 0.5875], ["C", 0.5021, 0.3366, 0.588], ["C", 0.6705, 0.6721, 0.589], ["C", 0.8355, 0.0038, 0.5873], ["C", 0.6679, 0.1718, 0.5889], ["C", 0.836, 0.5064, 0.5872], ["C", 0.0016, 0.8374, 0.5875], ["C", 0.0028, 0.3384, 0.587], ["Si", 0.1679, 0.6677, 0.5465], ["Si", 0.334, 0.0011, 0.5467], ["Si", 0.1677, 0.1672, 0.5469], ["Si", 0.3339, 0.5007, 0.5462], ["Si", 0.5, 0.8334, 0.5465], ["Si", 0.5003, 0.3335, 0.5469], ["Si", 0.6674, 0.6677, 0.547], ["Si", 0.8334, 0.0002, 0.5461], ["Si", 0.6662, 0.1677, 0.547], ["Si", 0.8333, 0.5012, 0.5463], ["Si", 0.9999, 0.8338, 0.5464], ["Si", 0.0005, 0.3342, 0.546], ["C", 0.1667, 0.5, 0.5325], ["C", 0.3333, 0.8333, 0.5325], ["C", 0.1667, 1.0, 0.5325], ["C", 0.3333, 0.3333, 0.5325], ["C", 0.5, 0.6667, 0.5325], ["C", 0.5, 0.1667, 0.5325], ["C", 0.6667, 0.5, 0.5325], ["C", 0.8333, 0.8333, 0.5325], ["C", 0.6667, 1.0, 0.5325], ["C", 0.8333, 0.3333, 0.5325], ["C", 0.0, 0.6667, 0.5325], ["C", 0.0, 0.1667, 0.5325], ["Si", 0.1667, 0.5, 0.491], ["Si", 0.3333, 0.8333, 0.491], ["Si", 0.1667, 1.0, 0.491], ["Si", 0.3333, 0.3333, 0.491], ["Si", 0.5, 0.6667, 0.491], ["Si", 0.5, 0.1667, 0.491], ["Si", 0.6667, 0.5, 0.491], ["Si", 0.8333, 0.8333, 0.491], ["Si", 0.6667, 1.0, 0.491], ["Si", 0.8333, 0.3333, 0.491], ["Si", 0.0, 0.6667, 0.491], ["Si", 0.0, 0.1667, 0.491], ["C", 0.1667, 0.6667, 0.4771], ["C", 0.3333, 0.0, 0.4771], ["C", 0.1667, 0.1667, 0.4771], ["C", 0.3333, 0.5, 0.4771], ["C", 0.5, 0.8333, 0.4771], ["C", 0.5, 0.3333, 0.4771], ["C", 0.6667, 0.6667, 0.4771], ["C", 0.8333, 0.0, 0.4771], ["C", 0.6667, 0.1667, 0.4771], ["C", 0.8333, 0.5, 0.4771], ["C", 0.0, 0.8333, 0.4771], ["C", 0.0, 0.3333, 0.4771], ["Si", 0.1667, 0.6667, 0.4357], ["Si", 0.3333, 0.0, 0.4357], ["Si", 0.1667, 0.1667, 0.4357], ["Si", 0.3333, 0.5, 0.4357], ["Si", 0.5, 0.8333, 0.4357], ["Si", 0.5, 0.3333, 0.4357], ["Si", 0.6667, 0.6667, 0.4357], ["Si", 0.8333, 0.0, 0.4357], ["Si", 0.6667, 0.1667, 0.4357], ["Si", 0.8333, 0.5, 0.4357], ["Si", 0.0, 0.8333, 0.4357], ["Si", 0.0, 0.3333, 0.4357], ["C", 1.0, 0.5, 0.422], ["C", 0.1667, 0.8333, 0.422], ["C", 0.0, 0.0, 0.422], ["C", 0.1667, 0.3333, 0.422], ["C", 0.3333, 0.6667, 0.422], ["C", 0.3333, 0.1667, 0.422], ["C", 0.5, 0.5, 0.422], ["C", 0.6667, 0.8333, 0.422], ["C", 0.5, 1.0, 0.422], ["C", 0.6667, 0.3333, 0.422], ["C", 0.8333, 0.6667, 0.422], ["C", 0.8333, 0.1667, 0.422], ["Si", 1.0, 0.5, 0.3804], ["Si", 0.1667, 0.8333, 0.3804], ["Si", 0.0, 0.0, 0.3804], ["Si", 0.1667, 0.3333, 0.3804], ["Si", 0.3333, 0.6667, 0.3804], ["Si", 0.3333, 0.1667, 0.3804], ["Si", 0.5, 0.5, 0.3804], ["Si", 0.6667, 0.8333, 0.3804], ["Si", 0.5, 1.0, 0.3804], ["Si", 0.6667, 0.3333, 0.3804], ["Si", 0.8333, 0.6667, 0.3804], ["Si", 0.8333, 0.1667, 0.3804], ["C", 0.1667, 0.6667, 0.3666], ["C", 0.3333, 0.0, 0.3666], ["C", 0.1667, 0.1667, 0.3666], ["C", 0.3333, 0.5, 0.3666], ["C", 0.5, 0.8333, 0.3666], ["C", 0.5, 0.3333, 0.3666], ["C", 0.6667, 0.6667, 0.3666], ["C", 0.8333, 0.0, 0.3666], ["C", 0.6667, 0.1667, 0.3666], ["C", 0.8333, 0.5, 0.3666], ["C", 0.0, 0.8333, 0.3666], ["C", 0.0, 0.3333, 0.3666], ["H", 0.1667, 0.6667, 0.3431], ["H", 0.3333, 0.0, 0.3431], ["H", 0.1667, 0.1667, 0.3431], ["H", 0.3333, 0.5, 0.3431], ["H", 0.5, 0.8333, 0.3431], ["H", 0.5, 0.3333, 0.3431], ["H", 0.6667, 0.6667, 0.3431], ["H", 0.8333, 0.0, 0.3431], ["H", 0.6667, 0.1667, 0.3431], ["H", 0.8333, 0.5, 0.3431], ["H", 0.0, 0.8333, 0.3431], ["H", 0.0, 0.3333, 0.3431], ["Si", 0.9994, 0.4987, 0.9987], ["Si", 0.1667, 0.8326, 0.9987], ["Si", 0.9959, 0.998, 0.9999], ["Si", 0.1633, 0.3312, 0.0004], ["Si", 0.3289, 0.6658, 1.0], ["Si", 0.3271, 0.1647, 0.0013], ["Si", 0.4982, 0.5001, 0.9996], ["Si", 0.6638, 0.8338, 0.9984], ["Si", 0.4963, 0.0016, 1.0], ["Si", 0.6594, 0.332, 0.9982], ["Si", 0.8285, 0.6646, 0.9978], ["Si", 0.8322, 0.1669, 0.9992], ["C", 0.1638, 0.6656, 0.0141], ["C", 0.3307, 0.9992, 0.0147], ["C", 0.162, 0.1655, 0.0147], ["C", 0.3307, 0.4997, 0.0135], ["C", 0.4971, 0.8336, 0.0131], ["C", 0.497, 0.333, 0.0143], ["C", 0.6645, 0.6683, 0.0135], ["C", 0.8287, 0.9986, 0.0139], ["C", 0.6645, 0.1679, 0.0128], ["C", 0.8297, 0.4973, 0.0122], ["C", 0.9978, 0.8308, 0.0127], ["C", 0.9978, 0.3327, 0.0142], ["Si", 0.166, 0.6665, 0.0549], ["Si", 0.3327, 0.9996, 0.0552], ["Si", 0.1655, 0.1664, 0.0554], ["Si", 0.3328, 0.4999, 0.0549], ["Si", 0.4995, 0.8333, 0.0547], ["Si", 0.5001, 0.3335, 0.0551], ["Si", 0.6668, 0.6675, 0.0546], ["Si", 0.8322, 0.9995, 0.0548], ["Si", 0.6665, 0.1674, 0.0545], ["Si", 0.8326, 0.4994, 0.0541], ["Si", 0.9996, 0.8325, 0.0543], ["Si", 0.9996, 0.3333, 0.055], ["C", 0.1667, 0.5, 0.069], ["C", 0.3333, 0.8333, 0.069], ["C", 0.1667, 1.0, 0.069], ["C", 0.3333, 0.3333, 0.069], ["C", 0.5, 0.6667, 0.069], ["C", 0.5, 0.1667, 0.069], ["C", 0.6667, 0.5, 0.069], ["C", 0.8333, 0.8333, 0.069], ["C", 0.6667, 1.0, 0.069], ["C", 0.8333, 0.3333, 0.069], ["C", 0.0, 0.6667, 0.069], ["C", 0.0, 0.1667, 0.069], ["Si", 0.1667, 0.5, 0.1105], ["Si", 0.3333, 0.8333, 0.1105], ["Si", 0.1667, 1.0, 0.1105], ["Si", 0.3333, 0.3333, 0.1105], ["Si", 0.5, 0.6667, 0.1105], ["Si", 0.5, 0.1667, 0.1105], ["Si", 0.6667, 0.5, 0.1105], ["Si", 0.8333, 0.8333, 0.1105], ["Si", 0.6667, 1.0, 0.1105], ["Si", 0.8333, 0.3333, 0.1105], ["Si", 0.0, 0.6667, 0.1105], ["Si", 0.0, 0.1667, 0.1105], ["C", 0.1667, 0.6667, 0.1244], ["C", 0.3333, 0.0, 0.1244], ["C", 0.1667, 0.1667, 0.1244], ["C", 0.3333, 0.5, 0.1244], ["C", 0.5, 0.8333, 0.1244], ["C", 0.5, 0.3333, 0.1244], ["C", 0.6667, 0.6667, 0.1244], ["C", 0.8333, 0.0, 0.1244], ["C", 0.6667, 0.1667, 0.1244], ["C", 0.8333, 0.5, 0.1244], ["C", 0.0, 0.8333, 0.1244], ["C", 0.0, 0.3333, 0.1244], ["Si", 0.1667, 0.6667, 0.1658], ["Si", 0.3333, 0.0, 0.1658], ["Si", 0.1667, 0.1667, 0.1658], ["Si", 0.3333, 0.5, 0.1658], ["Si", 0.5, 0.8333, 0.1658], ["Si", 0.5, 0.3333, 0.1658], ["Si", 0.6667, 0.6667, 0.1658], ["Si", 0.8333, 0.0, 0.1658], ["Si", 0.6667, 0.1667, 0.1658], ["Si", 0.8333, 0.5, 0.1658], ["Si", 0.0, 0.8333, 0.1658], ["Si", 0.0, 0.3333, 0.1658], ["C", 1.0, 0.5, 0.1795], ["C", 0.1667, 0.8333, 0.1795], ["C", 0.0, 0.0, 0.1795], ["C", 0.1667, 0.3333, 0.1795], ["C", 0.3333, 0.6667, 0.1795], ["C", 0.3333, 0.1667, 0.1795], ["C", 0.5, 0.5, 0.1795], ["C", 0.6667, 0.8333, 0.1795], ["C", 0.5, 1.0, 0.1795], ["C", 0.6667, 0.3333, 0.1795], ["C", 0.8333, 0.6667, 0.1795], ["C", 0.8333, 0.1667, 0.1795], ["Si", 1.0, 0.5, 0.2211], ["Si", 0.1667, 0.8333, 0.2211], ["Si", 0.0, 0.0, 0.2211], ["Si", 0.1667, 0.3333, 0.2211], ["Si", 0.3333, 0.6667, 0.2211], ["Si", 0.3333, 0.1667, 0.2211], ["Si", 0.5, 0.5, 0.2211], ["Si", 0.6667, 0.8333, 0.2211], ["Si", 0.5, 1.0, 0.2211], ["Si", 0.6667, 0.3333, 0.2211], ["Si", 0.8333, 0.6667, 0.2211], ["Si", 0.8333, 0.1667, 0.2211], ["C", 0.1667, 0.6667, 0.2349], ["C", 0.3333, 0.0, 0.2349], ["C", 0.1667, 0.1667, 0.2349], ["C", 0.3333, 0.5, 0.2349], ["C", 0.5, 0.8333, 0.2349], ["C", 0.5, 0.3333, 0.2349], ["C", 0.6667, 0.6667, 0.2349], ["C", 0.8333, 0.0, 0.2349], ["C", 0.6667, 0.1667, 0.2349], ["C", 0.8333, 0.5, 0.2349], ["C", 0.0, 0.8333, 0.2349], ["C", 0.0, 0.3333, 0.2349], ["H", 0.1667, 0.6667, 0.2584], ["H", 0.3333, 0.0, 0.2584], ["H", 0.1667, 0.1667, 0.2584], ["H", 0.3333, 0.5, 0.2584], ["H", 0.5, 0.8333, 0.2584], ["H", 0.5, 0.3333, 0.2584], ["H", 0.6667, 0.6667, 0.2584], ["H", 0.8333, 0.0, 0.2584], ["H", 0.6667, 0.1667, 0.2584], ["H", 0.8333, 0.5, 0.2584], ["H", 0.0, 0.8333, 0.2584], ["H", 0.0, 0.3333, 0.2584], ["O", 0.0101, 0.4974, 0.9634], ["Sn", 0.8842, 0.0113, 0.7628], ["Sn", 0.1404, 0.5927, 0.7758], ["O", 0.157, 0.3286, 0.9643], ["Sn", 0.6455, 0.1714, 0.7121], ["O", 0.3354, 0.3134, 0.6853], ["Sn", 0.1589, 0.4928, 0.9374], ["O", 0.9697, 0.4181, 0.7955], ["O", 0.4684, 0.4206, 0.7988], ["O", 0.6291, 0.7673, 0.802], ["O", 0.5715, 0.0513, 0.7506], ["O", 0.789, 0.5769, 0.7788], ["O", 0.762, 0.4228, 0.845], ["Si", 0.3465, 0.1711, 0.6755], ["O", 0.1038, 0.732, 0.8018], ["O", 0.0296, 0.6251, 0.8572], ["O", 0.6779, 0.3674, 0.6379], ["O", 0.4248, 0.89, 0.799], ["Sn", 0.1939, 0.8268, 0.8404], ["O", 0.6344, 0.6827, 0.9142], ["O", 0.0497, 0.3139, 0.912], ["Sn", 0.1427, 0.0984, 0.8272], ["O", 0.1874, 0.2732, 0.8016], ["Sn", 0.649, 0.5281, 0.9352], ["O", 0.3584, 0.8335, 0.8594], ["O", 0.51, 0.6856, 0.6877], ["O", 0.1809, 0.4886, 0.6873], ["O", 0.8542, 0.6792, 0.6389], ["O", 0.8794, 0.8346, 0.7428], ["Sn", 0.9299, 0.9531, 0.8799], ["O", 0.6795, 0.5468, 0.698], ["O", 0.0759, 0.7154, 0.7473], ["Sn", 0.4885, 0.7817, 0.7741], ["O", 0.8681, 0.171, 0.7363], ["O", 0.907, 0.7739, 0.8963], ["O", 0.7441, 0.8796, 0.8565], ["O", 0.1648, 0.8424, 0.6364], ["O", 0.2961, 0.4237, 0.7383], ["O", 0.8341, 0.349, 0.6841], ["Si", 0.6502, 0.7441, 0.8363], ["O", 0.0001, 0.198, 0.6845], ["O", 0.0576, 0.4735, 0.7367], ["Si", 0.6491, 0.8291, 0.9267], ["O", 0.7436, 0.4671, 0.9063], ["O", 0.7348, 0.3371, 0.7395], ["O", 0.1034, 0.1004, 0.9097], ["O", 0.9946, 0.9517, 0.794], ["O", 0.8364, 0.1686, 0.9639], ["O", 0.6629, 0.0109, 0.6872], ["Sn", 0.3639, 0.4938, 0.6675], ["O", 0.4915, 0.1776, 0.6886], ["Sn", 0.0033, 0.3598, 0.661], ["Sn", 0.8354, 0.0168, 0.665], ["Sn", 0.9637, 0.765, 0.7751], ["O", 0.3237, 0.6659, 0.9637], ["Sn", 0.6674, 0.4538, 0.8104], ["O", 0.3234, 0.5052, 0.9084], ["O", 0.6406, 0.829, 0.7429], ["O", 0.3551, 0.6673, 0.6383], ["O", 0.3757, 0.013, 0.9117], ["O", 0.8124, 0.6534, 0.9629], ["O", 0.6707, 0.864, 0.6381], ["O", 0.2027, 0.501, 0.8525], ["Sn", 0.7983, 0.5091, 0.6697], ["O", 0.0188, 0.1324, 0.8549], ["O", 0.2049, 0.6689, 0.9118], ["O", 0.4849, 0.6386, 0.8506], ["Sn", 0.2536, 0.2988, 0.8957], ["Sn", 0.3498, 0.6685, 0.8804], ["O", 0.803, 0.9735, 0.9149], ["Sn", 0.4476, 0.0716, 0.7838], ["Sn", 0.8387, 0.5983, 0.873], ["Sn", 0.3048, 0.287, 0.7652], ["O", 0.3156, 0.5881, 0.7945], ["O", 0.3134, 0.1587, 0.9663], ["Sn", 0.1658, 0.6677, 0.7125], ["O", 0.6553, 0.8392, 0.9626], ["O", 0.8558, 0.1773, 0.6361], ["Sn", 0.04, 0.8599, 0.6664], ["O", 0.9897, 0.9993, 0.965], ["O", 0.4971, 0.5006, 0.9645], ["O", 0.0805, 0.9206, 0.8524], ["O", 0.1958, 0.0296, 0.6861], ["O", 0.3151, 0.8251, 0.6894], ["O", 0.3135, 0.2979, 0.8541], ["O", 0.8081, 0.0929, 0.7921], ["Sn", 0.3298, 0.4588, 0.8261], ["O", 0.3697, 0.1536, 0.7555], ["O", 0.4912, 0.0091, 0.9639], ["Sn", 0.4787, 0.8446, 0.6667], ["Sn", 0.6985, 0.7261, 0.7141], ["O", 0.5009, 0.5053, 0.637], ["Sn", 0.7953, 0.2529, 0.7718], ["Sn", 0.4589, 0.1785, 0.9377], ["O", 0.5006, 0.8241, 0.9138], ["Sn", 0.9632, 0.397, 0.8458], ["O", 0.4455, 0.3301, 0.9146], ["O", 0.3129, 0.7116, 0.7471], ["O", 0.9885, 0.9939, 0.6377], ["O", 0.493, 0.9897, 0.6373], ["O", 0.1815, 0.8333, 0.9636], ["O", 0.6316, 0.2517, 0.7979], ["Sn", 0.0867, 0.3063, 0.7241], ["O", 0.0938, 0.1489, 0.7476], ["O", 0.8584, 0.8653, 0.6857], ["O", 0.1738, 0.3621, 0.6368], ["O", 0.9984, 0.6721, 0.687], ["Sn", 0.9736, 0.1382, 0.9389], ["O", 0.2952, 0.039, 0.8163], ["O", 0.6356, 0.3277, 0.9617], ["Sn", 0.3368, 0.8446, 0.9368], ["O", 0.9934, 0.5057, 0.636], ["O", 0.3456, 0.1704, 0.6388], ["O", 0.721, 0.6358, 0.8379]]}, "structure_after_r2scan": {"lattice_angstrom": [[9.228, 5.328, 0.0], [-9.228, 5.328, 0.0], [0.0, 0.0, 45.56]], "sites_fractional": [["Si", 0.0013, 0.5043, 0.6002], ["Si", 0.1706, 0.837, 0.6013], ["Si", 0.0019, 0.0009, 0.601], ["Si", 0.1712, 0.3384, 0.6002], ["Si", 0.3389, 0.6677, 0.6015], ["Si", 0.3388, 0.169, 0.603], ["Si", 0.5034, 0.5009, 0.6012], ["Si", 0.6683, 0.8376, 0.6015], ["Si", 0.5004, 1.0, 0.6022], ["Si", 0.6704, 0.34, 0.6024], ["Si", 0.8393, 0.6709, 0.6021], ["Si", 0.8363, 0.1692, 0.5997], ["C", 0.1713, 0.669, 0.5883], ["C", 0.3364, 0.0032, 0.5879], ["C", 0.1698, 0.1688, 0.5889], ["C", 0.3374, 0.5023, 0.5871], ["C", 0.5022, 0.8347, 0.5875], ["C", 0.5023, 0.3344, 0.5878], ["C", 0.6711, 0.6707, 0.589], ["C", 0.8357, 0.0018, 0.5875], ["C", 0.6684, 0.1697, 0.5888], ["C", 0.836, 0.5046, 0.5873], ["C", 0.0029, 0.836, 0.5875], ["C", 0.0027, 0.3368, 0.5872], ["Si", 0.1678, 0.6672, 0.5464], ["Si", 0.334, 0.0009, 0.5466], ["Si", 0.1676, 0.1668, 0.5466], ["Si", 0.3341, 0.5005, 0.546], ["Si", 0.5001, 0.8333, 0.5463], ["Si", 0.5002, 0.3329, 0.5465], ["Si", 0.6676, 0.6674, 0.5467], ["Si", 0.8334, 0.9998, 0.546], ["Si", 0.6663, 0.1672, 0.5467], ["Si", 0.8334, 0.5009, 0.5462], ["Si", 0.0002, 0.8335, 0.5462], ["Si", 0.0004, 0.334, 0.5458], ["C", 0.1667, 0.5, 0.5325], ["C", 0.3333, 0.8333, 0.5325], ["C", 0.1667, 1.0, 0.5325], ["C", 0.3333, 0.3333, 0.5325], ["C", 0.5, 0.6667, 0.5325], ["C", 0.5, 0.1667, 0.5325], ["C", 0.6667, 0.5, 0.5325], ["C", 0.8333, 0.8333, 0.5325], ["C", 0.6667, 1.0, 0.5325], ["C", 0.8333, 0.3333, 0.5325], ["C", 0.0, 0.6667, 0.5325], ["C", 0.0, 0.1667, 0.5325], ["Si", 0.1667, 0.5, 0.491], ["Si", 0.3333, 0.8333, 0.491], ["Si", 0.1667, 1.0, 0.491], ["Si", 0.3333, 0.3333, 0.491], ["Si", 0.5, 0.6667, 0.491], ["Si", 0.5, 0.1667, 0.491], ["Si", 0.6667, 0.5, 0.491], ["Si", 0.8333, 0.8333, 0.491], ["Si", 0.6667, 1.0, 0.491], ["Si", 0.8333, 0.3333, 0.491], ["Si", 0.0, 0.6667, 0.491], ["Si", 0.0, 0.1667, 0.491], ["C", 0.1667, 0.6667, 0.4771], ["C", 0.3333, 0.0, 0.4771], ["C", 0.1667, 0.1667, 0.4771], ["C", 0.3333, 0.5, 0.4771], ["C", 0.5, 0.8333, 0.4771], ["C", 0.5, 0.3333, 0.4771], ["C", 0.6667, 0.6667, 0.4771], ["C", 0.8333, 0.0, 0.4771], ["C", 0.6667, 0.1667, 0.4771], ["C", 0.8333, 0.5, 0.4771], ["C", 0.0, 0.8333, 0.4771], ["C", 0.0, 0.3333, 0.4771], ["Si", 0.1667, 0.6667, 0.4357], ["Si", 0.3333, 0.0, 0.4357], ["Si", 0.1667, 0.1667, 0.4357], ["Si", 0.3333, 0.5, 0.4357], ["Si", 0.5, 0.8333, 0.4357], ["Si", 0.5, 0.3333, 0.4357], ["Si", 0.6667, 0.6667, 0.4357], ["Si", 0.8333, 0.0, 0.4357], ["Si", 0.6667, 0.1667, 0.4357], ["Si", 0.8333, 0.5, 0.4357], ["Si", 0.0, 0.8333, 0.4357], ["Si", 0.0, 0.3333, 0.4357], ["C", 1.0, 0.5, 0.422], ["C", 0.1667, 0.8333, 0.422], ["C", 0.0, 0.0, 0.422], ["C", 0.1667, 0.3333, 0.422], ["C", 0.3333, 0.6667, 0.422], ["C", 0.3333, 0.1667, 0.422], ["C", 0.5, 0.5, 0.422], ["C", 0.6667, 0.8333, 0.422], ["C", 0.5, 1.0, 0.422], ["C", 0.6667, 0.3333, 0.422], ["C", 0.8333, 0.6667, 0.422], ["C", 0.8333, 0.1667, 0.422], ["Si", 1.0, 0.5, 0.3804], ["Si", 0.1667, 0.8333, 0.3804], ["Si", 0.0, 0.0, 0.3804], ["Si", 0.1667, 0.3333, 0.3804], ["Si", 0.3333, 0.6667, 0.3804], ["Si", 0.3333, 0.1667, 0.3804], ["Si", 0.5, 0.5, 0.3804], ["Si", 0.6667, 0.8333, 0.3804], ["Si", 0.5, 1.0, 0.3804], ["Si", 0.6667, 0.3333, 0.3804], ["Si", 0.8333, 0.6667, 0.3804], ["Si", 0.8333, 0.1667, 0.3804], ["C", 0.1667, 0.6667, 0.3666], ["C", 0.3333, 0.0, 0.3666], ["C", 0.1667, 0.1667, 0.3666], ["C", 0.3333, 0.5, 0.3666], ["C", 0.5, 0.8333, 0.3666], ["C", 0.5, 0.3333, 0.3666], ["C", 0.6667, 0.6667, 0.3666], ["C", 0.8333, 0.0, 0.3666], ["C", 0.6667, 0.1667, 0.3666], ["C", 0.8333, 0.5, 0.3666], ["C", 0.0, 0.8333, 0.3666], ["C", 0.0, 0.3333, 0.3666], ["H", 0.1667, 0.6667, 0.3431], ["H", 0.3333, 0.0, 0.3431], ["H", 0.1667, 0.1667, 0.3431], ["H", 0.3333, 0.5, 0.3431], ["H", 0.5, 0.8333, 0.3431], ["H", 0.5, 0.3333, 0.3431], ["H", 0.6667, 0.6667, 0.3431], ["H", 0.8333, 0.0, 0.3431], ["H", 0.6667, 0.1667, 0.3431], ["H", 0.8333, 0.5, 0.3431], ["H", 0.0, 0.8333, 0.3431], ["H", 0.0, 0.3333, 0.3431], ["Si", 0.9977, 0.4968, 0.9995], ["Si", 0.166, 0.8302, 0.9991], ["Si", 0.9956, 0.9965, 0.9998], ["Si", 0.1623, 0.3282, 0.0007], ["Si", 0.3276, 0.6616, 0.0004], ["Si", 0.3274, 0.1626, 0.0011], ["Si", 0.4973, 0.4965, 0.9999], ["Si", 0.6634, 0.8301, 0.9993], ["Si", 0.4964, 0.9979, 0.0011], ["Si", 0.6605, 0.3298, 0.9997], ["Si", 0.8294, 0.6629, 0.9987], ["Si", 0.8296, 0.1631, 0.0001], ["C", 0.1634, 0.6634, 0.0141], ["C", 0.3304, 0.9972, 0.0144], ["C", 0.1621, 0.1631, 0.0142], ["C", 0.33, 0.4964, 0.0133], ["C", 0.4964, 0.8299, 0.013], ["C", 0.4964, 0.3303, 0.0142], ["C", 0.664, 0.6649, 0.0134], ["C", 0.8284, 0.9959, 0.0138], ["C", 0.6635, 0.165, 0.0133], ["C", 0.8295, 0.4958, 0.0127], ["C", 0.9978, 0.8298, 0.0124], ["C", 0.9968, 0.3301, 0.014], ["Si", 0.166, 0.6662, 0.0551], ["Si", 0.3326, 0.9993, 0.0554], ["Si", 0.1657, 0.1661, 0.0554], ["Si", 0.3327, 0.4993, 0.0551], ["Si", 0.4993, 0.8326, 0.055], ["Si", 0.4997, 0.333, 0.0553], ["Si", 0.6666, 0.6668, 0.0548], ["Si", 0.8324, 0.999, 0.055], ["Si", 0.6662, 0.1669, 0.0551], ["Si", 0.8326, 0.4991, 0.0546], ["Si", 0.9996, 0.8325, 0.0545], ["Si", 0.9995, 0.3328, 0.0551], ["C", 0.1667, 0.5, 0.069], ["C", 0.3333, 0.8333, 0.069], ["C", 0.1667, 1.0, 0.069], ["C", 0.3333, 0.3333, 0.069], ["C", 0.5, 0.6667, 0.069], ["C", 0.5, 0.1667, 0.069], ["C", 0.6667, 0.5, 0.069], ["C", 0.8333, 0.8333, 0.069], ["C", 0.6667, 1.0, 0.069], ["C", 0.8333, 0.3333, 0.069], ["C", 0.0, 0.6667, 0.069], ["C", 0.0, 0.1667, 0.069], ["Si", 0.1667, 0.5, 0.1105], ["Si", 0.3333, 0.8333, 0.1105], ["Si", 0.1667, 1.0, 0.1105], ["Si", 0.3333, 0.3333, 0.1105], ["Si", 0.5, 0.6667, 0.1105], ["Si", 0.5, 0.1667, 0.1105], ["Si", 0.6667, 0.5, 0.1105], ["Si", 0.8333, 0.8333, 0.1105], ["Si", 0.6667, 1.0, 0.1105], ["Si", 0.8333, 0.3333, 0.1105], ["Si", 0.0, 0.6667, 0.1105], ["Si", 0.0, 0.1667, 0.1105], ["C", 0.1667, 0.6667, 0.1244], ["C", 0.3333, 0.0, 0.1244], ["C", 0.1667, 0.1667, 0.1244], ["C", 0.3333, 0.5, 0.1244], ["C", 0.5, 0.8333, 0.1244], ["C", 0.5, 0.3333, 0.1244], ["C", 0.6667, 0.6667, 0.1244], ["C", 0.8333, 0.0, 0.1244], ["C", 0.6667, 0.1667, 0.1244], ["C", 0.8333, 0.5, 0.1244], ["C", 0.0, 0.8333, 0.1244], ["C", 0.0, 0.3333, 0.1244], ["Si", 0.1667, 0.6667, 0.1658], ["Si", 0.3333, 0.0, 0.1658], ["Si", 0.1667, 0.1667, 0.1658], ["Si", 0.3333, 0.5, 0.1658], ["Si", 0.5, 0.8333, 0.1658], ["Si", 0.5, 0.3333, 0.1658], ["Si", 0.6667, 0.6667, 0.1658], ["Si", 0.8333, 0.0, 0.1658], ["Si", 0.6667, 0.1667, 0.1658], ["Si", 0.8333, 0.5, 0.1658], ["Si", 0.0, 0.8333, 0.1658], ["Si", 0.0, 0.3333, 0.1658], ["C", 1.0, 0.5, 0.1795], ["C", 0.1667, 0.8333, 0.1795], ["C", 0.0, 0.0, 0.1795], ["C", 0.1667, 0.3333, 0.1795], ["C", 0.3333, 0.6667, 0.1795], ["C", 0.3333, 0.1667, 0.1795], ["C", 0.5, 0.5, 0.1795], ["C", 0.6667, 0.8333, 0.1795], ["C", 0.5, 1.0, 0.1795], ["C", 0.6667, 0.3333, 0.1795], ["C", 0.8333, 0.6667, 0.1795], ["C", 0.8333, 0.1667, 0.1795], ["Si", 1.0, 0.5, 0.2211], ["Si", 0.1667, 0.8333, 0.2211], ["Si", 0.0, 0.0, 0.2211], ["Si", 0.1667, 0.3333, 0.2211], ["Si", 0.3333, 0.6667, 0.2211], ["Si", 0.3333, 0.1667, 0.2211], ["Si", 0.5, 0.5, 0.2211], ["Si", 0.6667, 0.8333, 0.2211], ["Si", 0.5, 1.0, 0.2211], ["Si", 0.6667, 0.3333, 0.2211], ["Si", 0.8333, 0.6667, 0.2211], ["Si", 0.8333, 0.1667, 0.2211], ["C", 0.1667, 0.6667, 0.2349], ["C", 0.3333, 0.0, 0.2349], ["C", 0.1667, 0.1667, 0.2349], ["C", 0.3333, 0.5, 0.2349], ["C", 0.5, 0.8333, 0.2349], ["C", 0.5, 0.3333, 0.2349], ["C", 0.6667, 0.6667, 0.2349], ["C", 0.8333, 0.0, 0.2349], ["C", 0.6667, 0.1667, 0.2349], ["C", 0.8333, 0.5, 0.2349], ["C", 0.0, 0.8333, 0.2349], ["C", 0.0, 0.3333, 0.2349], ["H", 0.1667, 0.6667, 0.2584], ["H", 0.3333, 0.0, 0.2584], ["H", 0.1667, 0.1667, 0.2584], ["H", 0.3333, 0.5, 0.2584], ["H", 0.5, 0.8333, 0.2584], ["H", 0.5, 0.3333, 0.2584], ["H", 0.6667, 0.6667, 0.2584], ["H", 0.8333, 0.0, 0.2584], ["H", 0.6667, 0.1667, 0.2584], ["H", 0.8333, 0.5, 0.2584], ["H", 0.0, 0.8333, 0.2584], ["H", 0.0, 0.3333, 0.2584], ["O", 0.0039, 0.497, 0.9639], ["Sn", 0.898, 0.9855, 0.7612], ["Sn", 0.1571, 0.5631, 0.7724], ["O", 0.1536, 0.3224, 0.9639], ["Sn", 0.6488, 0.1726, 0.7097], ["O", 0.326, 0.3082, 0.6855], ["Sn", 0.1429, 0.478, 0.9383], ["O", 0.9819, 0.3835, 0.793], ["O", 0.4686, 0.3835, 0.801], ["O", 0.6226, 0.7177, 0.8036], ["O", 0.5871, 0.0444, 0.7484], ["O", 0.8051, 0.5448, 0.783], ["O", 0.802, 0.4107, 0.8439], ["Si", 0.3433, 0.168, 0.6749], ["O", 0.1063, 0.6663, 0.8067], ["O", 0.0465, 0.631, 0.8619], ["O", 0.6777, 0.3594, 0.6377], ["O", 0.4316, 0.8639, 0.7963], ["Sn", 0.2197, 0.8216, 0.8398], ["O", 0.6368, 0.666, 0.915], ["O", 0.0152, 0.3065, 0.9138], ["Sn", 0.1401, 0.0677, 0.8276], ["O", 0.1866, 0.2387, 0.8009], ["Sn", 0.6553, 0.5155, 0.9381], ["O", 0.3723, 0.7982, 0.8562], ["O", 0.5134, 0.677, 0.687], ["O", 0.1856, 0.4854, 0.6859], ["O", 0.8577, 0.678, 0.639], ["O", 0.8816, 0.8011, 0.7421], ["Sn", 0.9167, 0.9409, 0.8807], ["O", 0.6881, 0.5336, 0.697], ["O", 0.1019, 0.7051, 0.7496], ["Sn", 0.4966, 0.7474, 0.7746], ["O", 0.8899, 0.1513, 0.737], ["O", 0.9162, 0.7713, 0.896], ["O", 0.7245, 0.8342, 0.8584], ["O", 0.1681, 0.8376, 0.6366], ["O", 0.2981, 0.4021, 0.7413], ["O", 0.8343, 0.3405, 0.6837], ["Si", 0.6373, 0.6982, 0.8383], ["O", 0.003, 0.1906, 0.6837], ["O", 0.0663, 0.453, 0.7346], ["Si", 0.6494, 0.812, 0.9279], ["O", 0.7471, 0.4559, 0.9072], ["O", 0.7522, 0.3235, 0.74], ["O", 0.0917, 0.0983, 0.908], ["O", 0.0018, 0.9171, 0.7934], ["O", 0.8242, 0.1589, 0.9645], ["O", 0.6669, 0.008, 0.6869], ["Sn", 0.3636, 0.4899, 0.6649], ["O", 0.4898, 0.1791, 0.6888], ["Sn", 0.0049, 0.3523, 0.6603], ["Sn", 0.8369, 0.01, 0.6638], ["Sn", 0.9651, 0.7328, 0.7737], ["O", 0.3188, 0.6561, 0.9635], ["Sn", 0.6674, 0.4182, 0.8122], ["O", 0.3078, 0.4736, 0.9076], ["O", 0.6502, 0.806, 0.7439], ["O", 0.3565, 0.6634, 0.6381], ["O", 0.3778, 0.999, 0.9124], ["O", 0.8183, 0.6522, 0.9633], ["O", 0.6698, 0.8582, 0.6382], ["O", 0.1775, 0.461, 0.8492], ["Sn", 0.8079, 0.504, 0.6671], ["O", 0.9903, 0.0856, 0.8491], ["O", 0.2092, 0.6561, 0.9113], ["O", 0.4698, 0.5929, 0.8522], ["Sn", 0.2731, 0.2766, 0.8983], ["Sn", 0.3619, 0.6527, 0.8839], ["O", 0.7978, 0.9598, 0.9149], ["Sn", 0.4566, 0.0469, 0.7814], ["Sn", 0.8484, 0.5891, 0.876], ["Sn", 0.3078, 0.2564, 0.7653], ["O", 0.3212, 0.5565, 0.7944], ["O", 0.319, 0.1572, 0.9656], ["Sn", 0.1744, 0.6539, 0.7106], ["O", 0.6547, 0.8293, 0.963], ["O", 0.8572, 0.1727, 0.6362], ["Sn", 0.0417, 0.8539, 0.6657], ["O", 0.9904, 0.0005, 0.9644], ["O", 0.496, 0.4921, 0.9644], ["O", 0.11, 0.911, 0.8547], ["O", 0.1957, 0.0242, 0.686], ["O", 0.328, 0.8221, 0.6909], ["O", 0.2988, 0.2626, 0.8547], ["O", 0.8038, 0.0503, 0.7902], ["Sn", 0.3197, 0.4219, 0.8265], ["O", 0.3919, 0.1426, 0.7537], ["O", 0.493, 0.0004, 0.9643], ["Sn", 0.4846, 0.8414, 0.6654], ["Sn", 0.6976, 0.7098, 0.7114], ["O", 0.5051, 0.5005, 0.6367], ["Sn", 0.7939, 0.2131, 0.7699], ["Sn", 0.4677, 0.1605, 0.9402], ["O", 0.5006, 0.8057, 0.9143], ["Sn", 0.0074, 0.4682, 0.8342], ["O", 0.4604, 0.3111, 0.914], ["O", 0.3288, 0.6839, 0.7453], ["O", 0.9882, 0.9879, 0.6377], ["O", 0.4949, 0.9884, 0.6375], ["O", 0.1802, 0.8296, 0.9637], ["O", 0.6379, 0.2217, 0.7988], ["Sn", 0.1008, 0.2838, 0.7224], ["O", 0.1074, 0.1191, 0.7454], ["O", 0.8613, 0.8625, 0.6865], ["O", 0.1748, 0.3586, 0.6364], ["O", 0.0063, 0.667, 0.6875], ["Sn", 0.964, 0.1362, 0.9397], ["O", 0.2981, 0.0092, 0.8126], ["O", 0.6412, 0.3245, 0.9622], ["Sn", 0.332, 0.8304, 0.9384], ["O", 0.9898, 0.4997, 0.6366], ["O", 0.3432, 0.1702, 0.6387], ["O", 0.7073, 0.5877, 0.8416]]}, "definitions": "The barrier for holes is the channel's valence edge less the insulator's, and that for electrons is the insulator's conduction edge less the channel's. By our own rule, the glass's valence edge passes over one filled level for every 20 anions, which in oxides usually puts it 0.2 to 0.7 eV under the highest, and with nitrogen can put it further. Its conduction edge passes over up to as many empty levels that are spread over fewer than ten atoms.", "run_times": ["r²SCAN and HSE06 on the channel's crystal (8 atoms): 8 s on 16 vCPUs (Intel Xeon).", "melt, quench and vibrations of the glass with PET-MAD, 6 runs (111 atoms): 1,186 to 2,713 s each on 4 vCPUs (AMD EPYC, Intel Xeon).", "r²SCAN relaxation of the glass in the DFT code, 6 runs (111 atoms): 157 to 743 s each on 16 vCPUs (AMD EPYC, Intel Xeon).", "levels of the glass in the DFT code, once with HSE06 and twice with dielectric-dependent PBE0, 6 runs (111 atoms): 330 to 728 s each on 16 vCPUs (AMD EPYC, Intel Xeon).", "melt and quench of the insulator on the channel with PET-MAD, 10 runs (282 atoms): 537 to 2,251 s each on 16 vCPUs (AMD EPYC, Intel Xeon).", "r²SCAN relaxation of the stack in the DFT code, 10 runs (378 atoms): 231 to 531 s each on 16 vCPUs (Intel Xeon)."]}